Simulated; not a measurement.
{"formula": "Mn2Si4O11", "space_group": "P-1", "property": "effective masses", "method": {"name": "r²SCAN+U without spin–orbit coupling or phonons, as the bare bands' conductivity masses, averaged over each edge's carriers at 300 K", "program": "The DFT code and BoltzTraP2 26.3.1"}, "notes": ["A carrier's mass is the harmonic mean over directions.", "The distance to the next band is the least at one k-point, among the states within 0.1 eV of the edge.", "A density-of-states mass is that of one band with both spins which would hold as many carriers.", "The moments are held in their order, which a real crystal may have lost at 300 K. Another order, even of nearly the same energy, can halve or double a heavy mass.", "Values are capped at 50 mₑ. A heavier mass is only rough, and the interpolation's noise can make it far too light.", "These masses can depend strongly on the U, and with the same U two codes differed by a quarter in one of our tests. Real carriers in such a crystal may hop as small polarons, which are left out.", "Coordinates of k are in the reciprocal axes of the conventional cell.", "The remaining notes are on the crystal's structure and ground state.", "In our tests on oxides, the gap in r²SCAN with a U missed measured ones by 0.5 eV on average, and was about as often too wide as too narrow.", "r²SCAN+U can choose the wrong magnetic order, or give one to a crystal that really has none."], "caution": "Some of these results are doubtful; see the notes after them.", "values": {"electron_mass_mₑ": 11, "electron_masses_by_direction_mₑ": {"at 8° from c": 5.6, "at 14° from the normal to the ac plane": 18, "at 18° from a": 28}, "electron_density_of_states_mass_mₑ": 5.9, "effective_density_of_conduction_states_at_300_K_per_cm3": 3.6e+20, "conduction_bottom_at": "zone-boundary point k = (0, 0, 0.5)", "distance_to_the_next_conduction_band_of_its_spin_eV": 0.0, "distance_to_the_conduction_bottom_of_the_other_spin_eV": 0.04, "hole_mass_mₑ": 19, "hole_masses_by_direction_mₑ": {"at 6° from a": 12, "at 15° from c": 19, "at 8° from the normal to the ac plane": "over 50"}, "hole_density_of_states_mass_mₑ": 7.0, "effective_density_of_valence_states_at_300_K_per_cm3": 4.7e+20, "valence_top_at": "zone-boundary point k = (0, 0.5, 0)", "distance_to_the_next_valence_band_of_its_spin_eV": 0.0, "distance_to_the_valence_top_of_the_other_spin_eV": 0.15}, "structure": {"cell": {"a": 7.099, "b": 7.491, "c": 8.339, "alpha": 97.35, "beta": 104.09, "gamma": 110.37}, "sites": [["Mn", "2i", 0.1339, 0.3731, 0.1092], ["Mn", "2i", 0.3542, 0.6256, 0.8913], ["Si", "2i", 0.0584, 0.7991, 0.2879], ["Si", "2i", 0.2189, 0.0176, 0.8897], ["Si", "2i", 0.2283, 0.3778, 0.521], ["Si", "2i", 0.4867, 0.7956, 0.294], ["O", "2i", 0.0018, 0.9697, 0.2116], ["O", "2i", 0.0095, 0.233, 0.5455], ["O", "2i", 0.0795, 0.4016, 0.8695], ["O", "2i", 0.1556, 0.8047, 0.9365], ["O", "2i", 0.1915, 0.4252, 0.3378], ["O", "2i", 0.3067, 0.8561, 0.3363], ["O", "2i", 0.3224, 0.5776, 0.6671], ["O", "2i", 0.3459, 0.2105, 0.0479], ["O", "2i", 0.3675, 0.0256, 0.7687], ["O", "2i", 0.3815, 0.257, 0.5479], ["O", "2i", 0.3849, 0.6057, 0.1281]], "relaxed_in": "r²SCAN+U (U = 1.7 eV on Mn)", "starting_structure": "a calculated one from the Materials Project"}, "ground_state": {"method": "r²SCAN+U", "program": "dft", "energy_above_hull_meV_per_atom": 80, "magnetic_order": "ferrimagnetic"}, "notes_on_the_results": {"notes": ["Holes, whose edge lies at the zone-boundary point k = (0, 0.5, 0): 11.6 mₑ at 6° from a, 19.0 at 15° from c and 52 at 8° from the normal to the ac plane, with a harmonic mean of 19.0. Their density-of-states mass, that of one band with both spins which would hold as many carriers as all their valleys do, is 7.03 mₑ. At the edge's own wavevector, the next band of its spin lies 0.11 eV lower. Among the states within 0.1 eV of the edge, that vertical distance falls to zero. The other spin's edge lies about 0.15 eV lower.", "The gap of these bands, 2.26 eV, is well under HSE06's, 3.82, but HSE06 can overstate the gaps of such compounds, so either may be the nearer.", "The remaining notes are on the crystal's structure and ground state.", "Its opposed Mn moments are equal, as in an antiferromagnet, and it counts as ferrimagnetic only because no symmetry relates their sites."], "on_the_method": {"known_error": "We have no test on magnets or on bands as narrow as its electrons' and holes', whose masses depend strongly on the functional and the U, and whose real carriers often hop as small polarons."}}, "run_times": {"this_property": ["r²SCAN+U single point with band energies, 4 runs (34 atoms, 96 k-points, spin-polarised): from 58 s (bands at 76 k-points) to 1.9 min (bands at 320 k-points) on 16 vCPUs (AMD EPYC), summing to 6.4 min.", "BoltzTraP2, band interpolation and Boltzmann transport (34 atoms, 15 bands, 332 irreducible k-points): 7 s on 4 vCPUs (AMD EPYC).", "Together these used 1.7 vCPU-hours."]}}